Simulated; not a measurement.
{"formula": "NiSnGe", "space_group": "F-43m", "property": "band gap", "method": {"name": "HSE06, without phonons or spin–orbit coupling", "program": "dft", "known_error": "In our tests HSE06 closed several narrow gaps, of up to 0.3 eV, and an optical one of 0.75 eV. A zero can also be false where the real crystal has a lower symmetry."}, "notes": ["The remaining notes are on the crystal's structure and ground state.", "r²SCAN puts grey tin, the reference for Sn, about 0.1 eV per atom too far below white tin, the metal (against the real difference in Mehl et al., arXiv:2010.07168). So a metal's formation energy can be about 0.1 eV too high for each Sn atom, as our fit to measured intermetallics also finds, with a wide scatter. That changes its energy above the hull only where elemental Sn is a competing phase."], "values": {"band_gap_eV": 0.0, "band_gap_with_spin_orbit_eV": null}, "structure": {"cell": {"a": 5.967}, "sites": [["Ni", "4a", 0, 0, 0], ["Sn", "4c", 0.25, 0.25, 0.25], ["Ge", "4d", 0.75, 0.75, 0.75]], "relaxed_in": "r²SCAN", "starting_structure": "a calculated one from the Open Quantum Materials Database"}, "ground_state": {"method": "r²SCAN", "program": "dft", "energy_above_hull_meV_per_atom": 90, "band_gap_eV": 0.0, "band_gap_with_spin_orbit_eV": 0.0, "magnetic_order": "none"}, "notes_on_the_results": {"notes": ["HSE06 with spin–orbit coupling wasn't run, since so plain a metal would have no gap with it either."]}, "run_times": {"this_property": ["HSE06 single point with band energies (3 atoms, 7×7×7 k-mesh, bands at 5 k-points): 10 s on 16 vCPUs (AMD EPYC)."]}}